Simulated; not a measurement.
{"formula": "TiO2", "space_group": "P4_2/mnm", "property": "the elastic constants, and the bulk, shear and Young's moduli", "method": {"name": "small strains, starting from the crystal as relaxed in vdW-DF-cx", "program": "VASP 6.6.1", "run_in": "vdW-DF-cx", "as_run": ["VASP strained the relaxed crystal, in vdW-DF-cx."], "in_general": "The cell is strained slightly along each independent direction, its atoms are relaxed, and the elastic constants are read from the stresses, in the ground state's own method and magnetic order. The moduli are Hill's means for a dense polycrystal at 0 K. They say how a perfect crystal gives at first, and nothing of when it yields or breaks. Our DFT code, VASP or ABINIT gives the forces and stresses, and our own scripts fit the constants to them. Outside our DFT code they also relax the atoms, and they correct VASP's stress for its cutoff."}, "notes": ["VASP strained the relaxed crystal, in vdW-DF-cx."], "caution": "Some of these results are doubtful; see the notes after them.", "values": {"bulk_modulus_in_GPa": 225, "shear_modulus_in_GPa": 108, "Young's_modulus_in_GPa": 280}, "structure": {"cell": {"a": 4.598, "c": 2.948}, "sites": [["Ti", "2a", 0, 0, 0], ["O", "4f", 0.3042, 0.3042, 0]], "relaxed_in": "vdW-DF-cx", "starting_structure": "a measured one from the Crystallography Open Database"}, "notes_on_the_results": {"notes": ["Elastic constants in GPa (atoms relaxed under strains of about 1%, x along a and y in the plane of a and b): C₁₁ = 270, C₁₂ = 198, C₁₃ = 159, C₃₃ = 491, C₄₄ = 120, C₆₆ = 229.", "A polycrystal, by Hill's mean: bulk modulus 225 GPa, shear modulus 108 GPa, Young's modulus 280 GPa, Poisson's ratio 0.29. The crystal is so anisotropic that the mean is only a rough guide, since Reuss's and Voigt's bounds put the shear modulus between 88.3 and 128 GPa."]}, "run_times": {"this_calculation": ["The learned potential PET-OMat, finite-difference Hessian to precondition DFT's relaxation, 5 runs (6 atoms): 9 to 10 s each on 4 vCPUs (AMD EPYC), summing to 48 s.", "VASP, vdW-DF-cx relaxation in a fixed cell for the elastic constants, 5 runs (6 atoms, 300 k-points): from 48 s (2 steps) to 2.6 min (4 steps) on 16 vCPUs, summing to 9.1 min.", "Together these used 2.5 vCPU-hours."]}}